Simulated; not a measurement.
{"series": "Ions by the loss of X from IrCl2X2, in the gas", "what_changes": "the ligand X", "about": "These values are gathered from the members' own records, and the series may have further members that aren't given here. A pair of members is compared in the methods that have both. The methods disagree on it if two put it in opposite orders, each by more than any stated margin, and it's otherwise too close to tell if one is within that margin. Signs are counted likewise. A percentage is null where the mean size is within the margin. Agreement between methods doesn't show that they're right.", "quantities": [{"quantity": "the threshold at 0 K of dissociative attachment, with the electron on what is lost, in eV", "methods_and_checks": ["A threshold is the least energy that an electron has to bring for the parts at rest, with no barrier or resonance calculated, and a negative one means that the step gives out energy. Single points in PySCF, in a triple-zeta basis with diffuse functions (quadruple zeta for CCSD(T)), on ωB97X-D3(BJ) structures, with a shared spin–orbit shift and, unless the value is vertical, zero-point energy. A member may never have been made. Each ion has the lowest form that any start reached. Other isomers weren't searched for, and may lie lower. Thresholds of attachment aren't checked against measurements."], "members": [{"member": "e⁻ + IrH2Cl2 → IrHCl2 + H⁻ (X = H)", "ωB97M-V": 1.94, "PBE0-D3(BJ)": 2.1, "r²SCAN-D4": 2.06, "B2GP-PLYP-D3(BJ)": 2.21, "CCSD(T)": 2.01}, {"member": "e⁻ + IrF2Cl2 → IrFCl2 + F⁻ (X = F)", "ωB97M-V": -0.09, "PBE0-D3(BJ)": 0.15, "r²SCAN-D4": 0.52, "B2GP-PLYP-D3(BJ)": -0.04, "CCSD(T)": -0.06}, {"member": "e⁻ + IrCl2Br2 → IrCl2Br + Br⁻ (X = Br)", "note": "The methods disagree on the spin of IrCl2Br2: the quartet is lower in PBE0-D3(BJ) and r²SCAN-D4, by up to 0.22 eV. The relaxed IrCl2Br2 is taken as the doublet in every method.", "ωB97M-V": -1.65, "PBE0-D3(BJ)": -1.45, "r²SCAN-D4": -1.37, "B2GP-PLYP-D3(BJ)": -1.33, "CCSD(T)": -1.58}], "agreement": {"margin": 0.05, "all methods": {"on_each_member's_sign": {"agree": 2, "disagree": 1}, "on_each_pair's_order": {"agree": 3, "disagree": 0}}, "PBE0-D3(BJ) against ωB97M-V": {"on_each_member's_sign": {"agree": 2, "disagree": 1}, "on_each_pair's_order": {"agree": 3, "disagree": 0}, "mean_difference": 0.2, "mean_absolute_difference_as_percent_of_the_mean_size": 16.3, "mean_absolute_difference_in_changes_between_members_as_percent_of_their_mean_size": 2.2}, "r²SCAN-D4 against ωB97M-V": {"on_each_member's_sign": {"agree": 2, "disagree": 1}, "on_each_pair's_order": {"agree": 3, "disagree": 0}, "mean_difference": 0.337, "mean_absolute_difference_as_percent_of_the_mean_size": 27.4, "mean_absolute_difference_in_changes_between_members_as_percent_of_their_mean_size": 13.6}, "B2GP-PLYP-D3(BJ) against ωB97M-V": {"on_each_member's_sign": {"agree": 2, "disagree": 0, "too_close_to_tell": 1}, "on_each_pair's_order": {"agree": 3, "disagree": 0}, "mean_difference": 0.213, "mean_absolute_difference_as_percent_of_the_mean_size": 17.4, "mean_absolute_difference_in_changes_between_members_as_percent_of_their_mean_size": 7.5}, "CCSD(T) against ωB97M-V": {"on_each_member's_sign": {"agree": 3, "disagree": 0}, "on_each_pair's_order": {"agree": 3, "disagree": 0}, "mean_difference": 0.0567, "mean_absolute_difference_as_percent_of_the_mean_size": 4.6, "mean_absolute_difference_in_changes_between_members_as_percent_of_their_mean_size": 1.1}}}, {"quantity": "the threshold at 0 K of dissociative ionisation, in eV", "methods_and_checks": ["A threshold is the least energy that an electron has to bring for the parts at rest, with no barrier or resonance calculated, and a negative one means that the step gives out energy. Single points in PySCF, in a triple-zeta basis with diffuse functions (quadruple zeta for CCSD(T)), on ωB97X-D3(BJ) structures, with a shared spin–orbit shift and, unless the value is vertical, zero-point energy. A member may never have been made. Each ion has the lowest form that any start reached. Other isomers weren't searched for, and may lie lower. The check that follows covers only the members that are marked as within it. On 16 measured thresholds of dissociative ionisation (of halomethanes, three hydrides and three carbonyls), ωB97M-V is off by a mean of 0.25 eV (2.1%), which passes the limit of 3% that was set beforehand, as do its trends."], "members": [{"member": "e⁻ + IrH2Cl2 → IrHCl2⁺ + H + 2 e⁻ (X = H)", "ωB97M-V": 12.46, "PBE0-D3(BJ)": 12.23, "r²SCAN-D4": 12.19, "B2GP-PLYP-D3(BJ)": 12.33, "CCSD(T)": 12.46}, {"member": "e⁻ + IrF2Cl2 → IrFCl2⁺ + F + 2 e⁻ (X = F)", "note": "The methods disagree on the spin of IrFCl2⁺: the quartet is lower in r²SCAN-D4, by up to 0.03 eV. The relaxed IrFCl2⁺ is taken as the doublet in every method.", "ωB97M-V": 13.19, "PBE0-D3(BJ)": 13.13, "r²SCAN-D4": 13.36, "B2GP-PLYP-D3(BJ)": 12.98, "CCSD(T)": 13.11}, {"member": "e⁻ + IrCl2Br2 → IrCl2Br⁺ + Br + 2 e⁻ (X = Br)", "note": "The methods disagree on the spin of IrCl2Br2: the quartet is lower in PBE0-D3(BJ) and r²SCAN-D4, by up to 0.22 eV. The relaxed IrCl2Br2 is taken as the doublet in every method. The methods disagree on the spin of IrCl2Br⁺: the doublet is lower in B2GP-PLYP-D3(BJ), by up to 0.04 eV. The relaxed IrCl2Br⁺ is taken as the quartet in every method.", "ωB97M-V": 11.18, "PBE0-D3(BJ)": 11.15, "r²SCAN-D4": 11.09, "B2GP-PLYP-D3(BJ)": 11.18, "CCSD(T)": 11.16}], "agreement": {"margin": 0.05, "all methods": {"on_each_member's_sign": {"agree": 3, "disagree": 0}, "on_each_pair's_order": {"agree": 3, "disagree": 0}}, "PBE0-D3(BJ) against ωB97M-V": {"on_each_member's_sign": {"agree": 3, "disagree": 0}, "on_each_pair's_order": {"agree": 3, "disagree": 0}, "mean_difference": -0.107, "mean_absolute_difference_as_percent_of_the_mean_size": 0.9, "mean_absolute_difference_in_changes_between_members_as_percent_of_their_mean_size": 10.0}, "r²SCAN-D4 against ωB97M-V": {"on_each_member's_sign": {"agree": 3, "disagree": 0}, "on_each_pair's_order": {"agree": 3, "disagree": 0}, "mean_difference": -0.0633, "mean_absolute_difference_as_percent_of_the_mean_size": 1.4, "mean_absolute_difference_in_changes_between_members_as_percent_of_their_mean_size": 21.9}, "B2GP-PLYP-D3(BJ) against ωB97M-V": {"on_each_member's_sign": {"agree": 3, "disagree": 0}, "on_each_pair's_order": {"agree": 3, "disagree": 0}, "mean_difference": -0.113, "mean_absolute_difference_as_percent_of_the_mean_size": 0.9, "mean_absolute_difference_in_changes_between_members_as_percent_of_their_mean_size": 10.4}, "CCSD(T) against ωB97M-V": {"on_each_member's_sign": {"agree": 3, "disagree": 0}, "on_each_pair's_order": {"agree": 3, "disagree": 0}, "mean_difference": -0.0333, "mean_absolute_difference_as_percent_of_the_mean_size": 0.3, "mean_absolute_difference_in_changes_between_members_as_percent_of_their_mean_size": 4.0}}}, {"quantity": "the threshold at 0 K of dissociative attachment, with the electron on what remains, in eV", "methods_and_checks": ["A threshold is the least energy that an electron has to bring for the parts at rest, with no barrier or resonance calculated, and a negative one means that the step gives out energy. Single points in PySCF, in a triple-zeta basis with diffuse functions (quadruple zeta for CCSD(T)), on ωB97X-D3(BJ) structures, with a shared spin–orbit shift and, unless the value is vertical, zero-point energy. A member may never have been made. Each ion has the lowest form that any start reached. Other isomers weren't searched for, and may lie lower. Thresholds of attachment aren't checked against measurements."], "members": [{"member": "e⁻ + IrH2Cl2 → IrHCl2⁻ + H (X = H)", "ωB97M-V": -0.3, "PBE0-D3(BJ)": -0.13, "r²SCAN-D4": 0.04, "B2GP-PLYP-D3(BJ)": -0.23, "CCSD(T)": -0.24}, {"member": "e⁻ + IrF2Cl2 → IrFCl2⁻ + F (X = F)", "ωB97M-V": -0.15, "PBE0-D3(BJ)": 0.22, "r²SCAN-D4": 0.81, "B2GP-PLYP-D3(BJ)": 0.04, "CCSD(T)": -0.05}, {"member": "e⁻ + IrCl2Br2 → IrCl2Br⁻ + Br (X = Br)", "note": "The methods disagree on the spin of IrCl2Br2: the quartet is lower in PBE0-D3(BJ) and r²SCAN-D4, by up to 0.22 eV. The relaxed IrCl2Br2 is taken as the doublet in every method. The quartet of IrCl2Br⁻ lies too close to its doublet to be sure of its spin.", "ωB97M-V": -1.95, "PBE0-D3(BJ)": -1.44, "r²SCAN-D4": -1.13, "B2GP-PLYP-D3(BJ)": -1.43, "CCSD(T)": -1.76}], "agreement": {"margin": 0.05, "all methods": {"on_each_member's_sign": {"agree": 1, "disagree": 1, "too_close_to_tell": 1}, "on_each_pair's_order": {"agree": 3, "disagree": 0}}, "PBE0-D3(BJ) against ωB97M-V": {"on_each_member's_sign": {"agree": 2, "disagree": 1}, "on_each_pair's_order": {"agree": 3, "disagree": 0}, "mean_difference": 0.35, "mean_absolute_difference_as_percent_of_the_mean_size": 43.8, "mean_absolute_difference_in_changes_between_members_as_percent_of_their_mean_size": 18.9}, "r²SCAN-D4 against ωB97M-V": {"on_each_member's_sign": {"agree": 1, "disagree": 1, "too_close_to_tell": 1}, "on_each_pair's_order": {"agree": 3, "disagree": 0}, "mean_difference": 0.707, "mean_absolute_difference_as_percent_of_the_mean_size": 88.3, "mean_absolute_difference_in_changes_between_members_as_percent_of_their_mean_size": 34.4}, "B2GP-PLYP-D3(BJ) against ωB97M-V": {"on_each_member's_sign": {"agree": 2, "disagree": 0, "too_close_to_tell": 1}, "on_each_pair's_order": {"agree": 3, "disagree": 0}, "mean_difference": 0.26, "mean_absolute_difference_as_percent_of_the_mean_size": 32.5, "mean_absolute_difference_in_changes_between_members_as_percent_of_their_mean_size": 25.0}, "CCSD(T) against ωB97M-V": {"on_each_member's_sign": {"agree": 2, "disagree": 0, "too_close_to_tell": 1}, "on_each_pair's_order": {"agree": 3, "disagree": 0}, "mean_difference": 0.117, "mean_absolute_difference_as_percent_of_the_mean_size": 14.6, "mean_absolute_difference_in_changes_between_members_as_percent_of_their_mean_size": 7.2}}}]}